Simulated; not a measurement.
{"formula": "BaZn5", "space_group": "Cmcm", "property": "plasma frequency and Fermi velocity", "method": {"name": "r²SCAN", "program": "The DFT code and BoltzTraP2 26.3.1", "known_error": "In our tests on 28 metals, its plasma frequencies missed the measured ones by 13% in the median and were mostly too high, most of all in the magnets Fe and FeSn, at 1.7 and 2.6 times the measured."}, "notes": ["BoltzTraP2 interpolated the bands from 1015 irreducible k-points. The sums over the Fermi surface are at 300 K, without spin–orbit coupling. The plasma frequency is Drude's, unscreened. All electrons are taken to have one mean free path λ, which isn't calculated. Correlations that make electrons heavier are left out."], "values": {"plasma_frequency_eV": 3.88, "rms_fermi_velocity_1e5_m_per_s": 5.62, "resistivity_times_mean_free_path_1e-16_ohm_m2": 19.8, "lowest_plasma_frequency_eV": 3.31, "highest_plasma_frequency_eV": 4.48, "resistivity_times_mean_free_path_along_best_axis_1e-16_ohm_m2": 15.4, "resistivity_times_mean_free_path_along_worst_axis_1e-16_ohm_m2": 25.8}, "structure": {"cell": {"a": 10.79, "b": 8.288, "c": 5.271}, "sites": [["Ba", "4c", 0, 0.1645, 0.25], ["Zn", "4c", 0, 0.5801, 0.25], ["Zn", "8e", 0.2978, 0, 0], ["Zn", "8g", 0.1942, 0.7717, 0.25]], "relaxed_in": "r²SCAN", "starting_structure": "a calculated one from the Materials Project"}, "ground_state": {"method": "r²SCAN", "program": "dft", "energy_above_hull_meV_per_atom": 0, "magnetic_order": "none"}, "notes_on_the_results": {"notes": ["The plasma frequency is 4.48 eV along c, 3.77 along b and 3.31 along a, with a root mean square of 3.88.", "The resistivity times λ is 15.4 × 10⁻¹⁶ Ω m² along c, 20.8 along b and 25.8 along a, with a harmonic mean of 19.8."]}, "run_times": {"this_property": ["r²SCAN single point with band energies, 7 runs (12 atoms, 192 k-points): from 8 s (bands at 58 k-points) to 38 s (bands at 1,015 k-points) on 16 vCPUs, summing to 2.1 min.", "BoltzTraP2, band interpolation and Boltzmann transport, 4 runs (12 atoms, 6 bands): from 3 s (58 irreducible k-points) to 8 s (1,015 irreducible k-points) on 4 vCPUs (AMD EPYC), summing to 20 s.", "Together these used 35 vCPU-minutes."]}}